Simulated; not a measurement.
{"formula": "C5H6S4", "space_group": "C2/c", "property": "effective masses", "method": {"name": "r²SCAN+rVV10 without spin–orbit coupling or phonons, as the bare bands' conductivity masses, averaged over each edge's carriers at 300 K", "program": "The DFT code and BoltzTraP2 26.3.1"}, "notes": ["A carrier's mass is the harmonic mean over directions.", "The distance to the next band is the least at one k-point, among the states within 0.1 eV of the edge.", "A density-of-states mass gives the effective density of states at 300 K, and can lie under the conductivity mass where a band isn't parabolic.", "Coordinates of k are in the reciprocal axes of the conventional cell.", "The remaining notes are on the crystal's structure and ground state.", "In a crystal of molecules, the gap in r²SCAN+rVV10 was typically 35 to 45% narrower than by G₀W₀ in our tests."], "values": {"electron_mass_mₑ": 8.4, "electron_masses_by_direction_mₑ": {"normal to the bc plane": 5.2, "along c": 8.5, "along b": 21}, "electron_density_of_states_mass_mₑ": 7.1, "effective_density_of_conduction_states_at_300_K_per_cm3": 4.7e+20, "conduction_bottom_at": "zone-boundary point k = (1, 0, 0)", "distance_to_the_next_conduction_band_eV": 0.0, "hole_mass_mₑ": 11, "hole_masses_by_direction_mₑ": {"along b": 9.1, "at 18° from c": 11, "at 18° from the normal to the bc plane": 16}, "hole_density_of_states_mass_mₑ": 11, "effective_density_of_valence_states_at_300_K_per_cm3": 9.5e+20, "valence_top_at": "zone-boundary point k = (0.5, 0.5, −0.5)", "distance_to_the_next_valence_band_eV": 0.0}, "structure": {"cell": {"a": 15.501, "b": 7.52, "c": 13.342, "beta": 96.29}, "sites": [["C", "8f", 0.0016, 0.2322, 0.4477], ["C", "8f", 0.0703, 0.1997, 0.1366], ["C", "8f", 0.1524, 0.4037, 0.5151], ["C", "8f", 0.2222, 0.0204, 0.8864], ["C", "8f", 0.2263, 0.4926, 0.0207], ["H", "8f", 0.0242, 0.2936, 0.9877], ["H", "8f", 0.0487, 0.12, 0.1974], ["H", "8f", 0.0345, 0.1079, 0.4709], ["H", "8f", 0.0981, 0.3237, 0.168], ["H", "8f", 0.1218, 0.1259, 0.1053], ["H", "8f", 0.2569, 0.0802, 0.0445], ["S", "8f", 0.0831, 0.3803, 0.406], ["S", "8f", 0.1305, 0.1369, 0.8567], ["S", "8f", 0.1304, 0.2958, 0.6245], ["S", "8f", 0.2381, 0.3988, 0.7096]], "relaxed_in": "r²SCAN+rVV10", "starting_structure": "a measured one from the Crystallography Open Database"}, "ground_state": {"method": "r²SCAN+rVV10", "program": "dft", "energy_above_hull_meV_per_atom": 136, "magnetic_order": "none"}, "notes_on_the_results": {"notes": ["The remaining notes are on the crystal's structure and ground state.", "Its volume ends 6% smaller and its cell's c ends 7% shorter than in the measured structure from which it began. The calculation leaves out thermal and zero-point expansion."], "on_the_method": {"known_error": "We have no test on crystals of molecules or on bands as narrow as its electrons' and holes', whose masses depend strongly on the functional, and whose real carriers often hop as small polarons."}}, "run_times": {"this_property": ["r²SCAN+rVV10 single point with band energies, 5 runs (60 atoms, 18 k-points): from 18 s (bands at 23 k-points) to 1.7 min (bands at 320 k-points) on 16 vCPUs (Intel Xeon), summing to 5.3 min.", "BoltzTraP2, band interpolation and Boltzmann transport (60 atoms, 14 bands, 281 irreducible k-points): 6 s on 4 vCPUs (Intel Xeon).", "Together these used 86 vCPU-minutes."]}}